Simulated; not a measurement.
{"formula": "YScS", "space_group": "P3m1", "property": "relaxed structure and formation energy", "method": {"name": "r²SCAN", "program": "dft", "known_error": "On compounds other than oxides and halides in our tests, it missed measured formation enthalpies by 0.06 eV per atom and volumes by 1.6% on average. Its competing phases and elements may have used any of our builds. Put on one zero, their energies agreed within 0.13 meV per atom in nine of ten, but about one magnetic run in fifty ended in another state."}, "notes": ["A learned potential took the relaxation's first steps, and DFT finished it. No distortion of lower symmetry was looked for, except any that an order of spins or orbitals brings, so the crystal may be unstable against one.", "The hull is built from a list of measured and predicted phases of these elements, in the same method. Most of those were relaxed by a learned potential and then loosely by DFT, which in a few left the potential's cell as it was.", "In our tests the cohesive energies of 22 transition metals missed by 0.4 eV per atom on average, and a compound carries its elements' errors in proportion.", "The states at the Fermi level are averaged over about 0.1 eV.", "The formation energy is relative to hcp Y (ferromagnetic in r²SCAN, unlike the real metal; the moments lower that metal by about 40 meV per Y atom), hcp Sc (ferromagnetic in r²SCAN, unlike the real metal; the moments lower that metal by about 40 meV per Sc atom) and orthorhombic S₈.", "Our list of phases has no other structure of this formula, so none was compared.", "r²SCAN can give a metal moments that are too large, or that the real one lacks, and can choose the wrong order."], "structure": {"cell": {"a": 3.663, "c": 6.042}, "sites": [["Y", "1a", 0, 0, 0], ["Sc", "1b", "1/3", "2/3", 0.4606], ["S", "1c", "2/3", "1/3", 0.7097]], "relaxed_in": "r²SCAN", "before_relaxation": {"source": "a calculated one from the Alexandria database", "space_group": "P3m1", "cell": {"a": 3.683, "c": 6.003}, "sites": [["Y", "1a", 0, 0, 0], ["Sc", "1b", "1/3", "2/3", 0.4708], ["S", "1c", "2/3", "1/3", 0.713]]}}, "values": {"formation_energy_eV_per_atom": -1.43, "energy_above_hull_meV_per_atom": 79, "cohesive_energy_eV_per_atom": 5.13, "band_gap_eV": 0.0, "states_at_fermi_level_per_eV_per_atom": 0.53, "unenhanced_sommerfeld_coefficient_mJ_per_K2_per_mol_of_atoms": 1.24, "density_g_per_cm3": 3.92, "volume_Å3_per_atom": 23.4, "magnetic_order": "antiferromagnetic", "kind_of_order_is_decided_in_this_method": true, "net_moment_μB_per_formula_unit": 0.0, "dimensions_of_bonding": 3, "is_polar": true, "nearest_neighbours_Å": {"Sc–S": 2.6, "Y–S": 2.75}, "neighbours": {"Y": "3 S at 2.75 Å, 3 Sc at 3.50 Å and 6 Y at 3.66 Å", "Sc": "3 S at 2.60 Å, 3 Y at 3.50 Å and 6 Sc at 3.66 Å", "S": "3 Sc at 2.60 Å and 3 Y at 2.75 Å [SSc₃Y₃ octahedron, angles 84 to 93°]"}, "lowest_mixture_of_other_formulas": [{"formula": "YS", "space_group": "Fm-3m", "share_of_atoms": 0.667, "formation_energy_eV_per_atom": -2.264, "structure_is_from": "the Materials Project"}, {"formula": "Sc", "share_of_atoms": 0.333}], "energy_above_that_mixture_meV_per_atom": 79}, "notes_on_the_results": {"notes": ["Through its 3 S, Y shares edges with 3 Sc, and corners with 6 Y (Y–S–Y 84°) and 3 Sc. Through its 3 S, Sc shares edges with 3 Y, and corners with 3 Y and 6 Sc (Sc–S–Sc 90°)."]}, "run_times": {"relaxation_and_ground_state": ["The learned potential PET-MAD, first guess at the structure, which DFT may not use (3 atoms): 14 s on 4 vCPUs (Intel Xeon).", "r²SCAN single point, 6 runs: from 5 s (3 atoms, 576 k-points, light settings) to 73 s (6 atoms, 288 k-points, spin-polarised, light settings) on 4 vCPUs (AMD EPYC), summing to 2.2 min.", "r²SCAN single point (6 atoms, 1,800 k-points, spin-polarised): 14 s on 16 vCPUs (AMD EPYC).", "r²SCAN relaxation (3 atoms, 700 k-points, spin-polarised, 5 steps): 40 s on 4 vCPUs (AMD EPYC).", "r²SCAN relaxation, 3 runs (spin-polarised): from 9 s (6 atoms, 300 k-points, 6 steps) to 32 s (3 atoms, 3,600 k-points, 6 steps) on 16 vCPUs (AMD EPYC), summing to 73 s.", "r²SCAN single point with band energies (6 atoms, 1,800 k-points, bands at 182 k-points, spin-polarised): 23 s on 16 vCPUs (AMD EPYC).", "Together these used 42 vCPU-minutes."]}}